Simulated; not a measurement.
{"formula": "AgHg2BSe4", "space_group": "I-4", "property": "infrared spectrum", "method": {"name": "r²SCAN+rVV10, from the harmonic vibrations at Γ and the Born charges, with the response to a field in r²SCAN", "program": "dft", "known_error": "In our tests of r²SCAN on 200 measured infrared and Raman lines of 41 crystals, half of the frequencies were within 1.6% and nine in ten within 7%, soft ones worst, but no intensity was compared with a measurement."}, "notes": ["By symmetry, the optical modes are 3A, seen in Raman spectra alone; and 6B + 6E, seen in both Raman and infrared spectra.", "Only a few kinds of bond are examined in naming a mode's motion, so it may also stretch others.", "The lines are at their harmonic, transverse frequencies. Stability away from Γ wasn't calculated. Intensities are areas, averaged over directions and for a mole of the formula as it's written. A relative one has the largest as 100, and is null where symmetry forbids the line. Brackets give the direction of the field that is absorbed. Only the main shares of the kinetic energy are given.", "The remaining notes are on the crystal's structure and ground state.", "r²SCAN+rVV10 puts Cu's and Ag's filled d levels too high, so such a compound's gap is typically 0.6 to 1.1 eV too narrow, and can close.", "With spin–orbit coupling a gap in r²SCAN+rVV10 is usually too narrow, so it needn't be nearer the real one than the gap without."], "caution": "Some of these results are doubtful; see the notes after them.", "structure": {"cell": {"a": 5.777, "c": 11.376}, "sites": [["Ag", "2a", 0, 0, 0], ["Hg", "2b", 0, 0, 0.5], ["Hg", "2c", 0, 0.5, 0.25], ["B", "2d", 0, 0.5, 0.75], ["Se", "8g", 0.1994, 0.2916, 0.8583]], "relaxed_in": "r²SCAN+rVV10", "starting_structure": "a calculated one from the Alexandria database"}, "values": {"infrared_active_lines": 12, "strongest_line_cm-1": null}, "ground_state": {"method": "r²SCAN+rVV10", "program": "dft", "energy_above_hull_meV_per_atom": 49, "magnetic_order": "none"}, "notes_on_the_results": {"notes": ["In r²SCAN+rVV10 the least direct gap is only 0.10 eV, under our limit of 0.3 eV, below which the response to a field may not be converged. So the spectrum's numbers are only as calculated, and none but the number of lines counts as a value.", "The Born charges, as means over directions and each element's atoms, are 1.33 for Ag, 2.96 for Hg, 1.63 for B and −2.22 for Se. A line's dipole needn't follow from the mean Born charges, since their principal values run from 1.88 to 3.52 for Hg and from −3.35 to −1.47 for Se.", "The lowest frequency is too near zero to tell whether the crystal would distort, since for such a vibration a real one under 20 cm⁻¹ can't be told from an imaginary one.", "The polar mode at 5 cm⁻¹ is so soft that a small error in the forces would move it far.", "The highest longitudinal wave lies at 547 cm⁻¹.", "The stiffness against its softest strain is too small, or too uncertain, to tell whether the structure is mechanically stable.", "Spin–orbit coupling closes the gap in r²SCAN+rVV10, so these values, which leave it out, may be far off."]}, "run_times": {"this_property": ["r²SCAN+rVV10 finite-difference Γ-point phonons with their ground state, 2 runs (8 atoms): 1.8 min (200 k-points) and 7.2 min (800 k-points) on 16 vCPUs (AMD EPYC).", "r²SCAN DFPT permittivity and Born charges with their ground state (8 atoms, 200 k-points, 600-point k-mesh for the density and further k-points of its own for the field's response): 2.1 min on 16 vCPUs (AMD EPYC).", "Together these used 3.0 vCPU-hours."]}}